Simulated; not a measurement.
{"formula": "Y2CoGa", "space_group": "P2_1/m", "property": "orbital make-up of the electronic states", "method": {"name": "r²SCAN, with Löwdin's projections of the states", "program": "our DFT code", "known_error": "In our tests on 61 crystals, our DFT code and VASP agreed within 0.05 eV on a centre and 1 point on a share nine times in ten, but another choice of orbitals often changes a share by 10 to 60% of itself, and typically moves a centre by 0.1 eV, or by 0.3 for an early metal's d and 0.7 for a metal's p."}, "notes": ["Our DFT code projects the states on free atoms' orbitals, made orthogonal by Löwdin's method, and our own script averages over energy, so counts and shares are approximate.", "A shell's centre is the mean energy of the middle 80% of its filled states, over all its element's atoms, and its marks are the means around their 10% and 90% points. Its count includes its share of the bonds, so a formally empty shell has one too.", "Energies are from the Fermi level, and states are counted down to −12 eV, or −17 for Y 4d, Ga 4s and Ga 4p. A shell may have gaps between its marks, so its centre is a mean and needn't be a level. Weight in a distant band can pull a mark far out, and the centre too.", "Densities of states are of both spins, and are converged to about 5%, except beside narrow peaks and in dips. Those at the Fermi level are averaged over about 0.1 eV, so beside a steep edge they take in its tail.", "The rest of the states lies in shells that aren't named, such as most elements' outer s, or in no orbital, as between the atoms. Most metals' empty p shells aren't projected on, so their neighbours' counts and shares take in part of that weight.", "The d shell of Y is wide enough to take in part of the neighbours' states, so its weight in the filled states and at the Fermi level can be too high.", "The remaining notes are on the crystal's structure and ground state.", "r²SCAN puts the magnetic metals Cr, Fe and Co too low in energy beside many of their compounds, so one that has been made can seem unstable, most of all where that element is among its competing phases.", "r²SCAN can give a metal moments that are too large, or that the real one lacks, and can choose the wrong order."], "structure": {"cell": {"a": 5.969, "b": 3.744, "c": 8.479, "beta": 109.87}, "sites": [["Y", "2e", 0.2008, 0.25, 0.4111], ["Y", "2e", 0.7324, 0.25, 0.9418], ["Co", "2e", 0.1241, 0.25, 0.7892], ["Ga", "2e", 0.653, 0.25, 0.2844]], "relaxed_in": "r²SCAN", "starting_structure": "a calculated one from the Alexandria database"}, "values": {"filled_shells": {"Y 4d": {"electrons_per_atom": 2.0, "centre_eV": -1.62, "lower_mark_eV": -4.5, "upper_mark_eV": -0.3}, "Co 3d": {"electrons_per_atom": 7.8, "centre_eV": -1.9, "lower_mark_eV": -2.9, "upper_mark_eV": -0.8}, "Ga 4s": {"electrons_per_atom": 1.3, "centre_eV": -6.38, "lower_mark_eV": -7.5, "upper_mark_eV": -2.8}, "Ga 4p": {"electrons_per_atom": 2.5, "centre_eV": -1.94, "lower_mark_eV": -3.8, "upper_mark_eV": -0.4}}, "states_at_the_fermi_level_per_eV_per_atom": 0.71, "mean_states_per_eV_per_atom_in_ranges_from_the_fermi_level": {"−1.5 to 0 eV": 1.1, "−0.3 to 0 eV": 0.73, "0 to 0.3 eV": 0.87, "0 to 1.5 eV": 0.9}, "shares_at_the_fermi_level_percent": {"Y 4d": 49, "Ga 4p": 21, "Co 3d": 18, "Ga 4s": 1, "the rest": 12}, "states_at_the_fermi_level_per_eV_per_atom_of_its_element": {"Y 4d": 0.7, "Co 3d": 0.51, "Ga 4s": 0.021, "Ga 4p": 0.6}}, "ground_state": {"method": "r²SCAN", "program": "our DFT code", "energy_above_hull_meV_per_atom": 113, "magnetic_order": "antiferromagnetic"}, "notes_on_the_results": {"notes": ["Within 1.5 eV of the Fermi level the density of states, per eV and atom and averaged over about 0.1 eV, is highest (1.50) at −1.20 eV. It stays above half of that from −2.83 to −0.18 eV, which reaches beyond those 1.5 eV. Within 1.5 eV of the Fermi level it is lowest (0.67) at the upper end of that range."]}, "run_times": {"this_property": ["Our DFT code, r²SCAN single point with density of states (16 atoms, 200 k-points, 972-point k-mesh for the density of states, spin-polarised): 4.9 min on 16 vCPUs (AMD EPYC)."]}}